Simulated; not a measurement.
{"formula": "LaBiSnO6", "space_group": "P-31c", "property": "Mössbauer parameters", "of": {"nucleus": "119Sn"}, "method": {"name": "r²SCAN", "program": "dft", "known_error": "In our tests its isomer shifts missed 27 measured ones by 0.12 mm/s on average, and its splittings were typically a quarter off, and too large for tin(II)."}, "notes": ["The parameters are for atoms at rest. Velocities are for the γ ray of 23.87 keV. The splitting has the sign of eQVzz, for the excited level's tabulated quadrupole moment Q of −132 mb (Stone, IAEA, INDC(NDS)-0833, 2021).", "The isomer shift is against CaSnO₃ or SnO₂, from the density at the nucleus by a straight line that is fitted to the measured shifts of 27 sites. How well it ranks similar crystals hasn't been tested.", "Spin–orbit coupling is left out, which can move the gradients at and beside Bi and Sn. In our tests it moved some heavy elements' by next to nothing, and Bi's in Bi₂Se₃ by over half.", "The remaining notes are on the crystal's structure and ground state.", "The gap in r²SCAN is typically 20 to 30% too narrow, by our tests."], "structure": {"cell": {"a": 5.469, "c": 10.428}, "sites": [["La", "2b", 0, 0, 0], ["Bi", "2c", "1/3", "2/3", 0.25], ["Sn", "2d", "2/3", "1/3", 0.25], ["O", "12i", 0.0045, 0.3656, 0.64]], "relaxed_in": "r²SCAN", "starting_structure": "a calculated one from the Alexandria database"}, "values": {"sites": {"Sn": {"isomer_shift_mm_per_s": 0.16, "quadrupole_splitting_mm_per_s": -0.3, "Vzz_1e21_V_per_m2": 3.65, "asymmetry": 0, "Vzz_axis": "along c"}}}, "ground_state": {"method": "r²SCAN", "program": "dft", "energy_above_hull_meV_per_atom": 36, "magnetic_order": "none"}, "notes_on_the_results": {"notes": ["By Löwdin's projections, Sn's valence shell holds 0.83 s and 1.48 p electrons, of which the p orbital along the axis of Vzz holds 0.48 electrons, and the two across it 0.50 each on average. These counts move charge from anions to cations, so they compare only between sites with like neighbours, and to about 0.03 electron. In our tests an imbalance of under 0.2 electron followed the gradient poorly. In a few test crystals an s electron was worth about +3.6 mm/s of shift, and a p electron −0.4."]}, "run_times": {"this_property": ["r²SCAN single point with electric field gradients (18 atoms, 196 k-points): 17 s on 4 vCPUs (AMD EPYC).", "r²SCAN single point (18 atoms, 196 k-points): 22 s on 4 vCPUs (AMD EPYC).", "Together these used 2.6 vCPU-minutes."]}}